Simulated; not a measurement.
{"formula": "Bi2O2(SeO3)", "space_group": "Aem2", "property": "the electronic and static permittivities, Born charges and optical vibrations at Γ", "method": {"name": "the dielectric response, starting from the crystal as relaxed in LDA", "program": "our DFT code", "run_in": "LDA", "as_run": ["Our DFT code calculated the response to a field and the vibrations at Γ by perturbation theory in LDA, for the relaxed crystal."], "by_quantity": ["birefringence: LDA, of the electrons alone, at long wavelengths; in size", "refractive index: LDA, of the electrons alone, at long wavelengths"], "in_general": "Perturbation theory gives the electronic permittivity and, except in most magnets, the Born charges. Where it can't take the ground state's functional, another stands in. Harmonic vibrations give the ions' part. Against measurements, r²SCAN's electronic permittivity was typically 5% off (HSE06's 2%), at worst 31% high or 66% low, and the top frequency 3%. Across 120 crystals, r²SCAN's static permittivity was typically 4% off below 20, and 21% above. Our DFT code gives the electrons' response and force constants. A repeat uses VASP. Our own scripts take slopes where runs give only forces or Berry phases, impose symmetry and sum rules, find the modes, and apply Gonze and Lee's formulas."}, "notes": ["Our DFT code calculated the response to a field and the vibrations at Γ by perturbation theory in LDA, for the relaxed crystal."], "caution": "Some of these results are doubtful; see the notes after them.", "values": {"electronic_permittivity": 5.4, "static_permittivity": null, "refractive_index": 2.324, "birefringence": 0.112, "lowest_optical_vibration_at_Γ_in_cm⁻¹": -17, "highest_vibration_at_Γ_without_the_longitudinal_shift_in_cm⁻¹": 799, "highest_vibration_at_Γ_with_the_longitudinal_shift_in_cm⁻¹": 802}, "structure": {"cell": {"a": 11.099, "b": 16.118, "c": 5.425}, "sites": [["Bi", "4c", 0.1168, 0.25, 0], ["Bi", "4c", 0.379, 0.25, 0.4846], ["Bi", "8d", 0.114, 0.085, 0.4752], ["Se", "8d", 0.3653, 0.0853, 0.9653], ["O", "4a", 0, 0, 0.2518], ["O", "4c", 0.2022, 0.25, 0.3759], ["O", "8d", 0.0075, 0.1631, 0.2111], ["O", "8d", 0.2394, 0.049, 0.1051], ["O", "8d", 0.2976, 0.1564, 0.7722], ["O", "8d", 0.429, 0.1469, 0.1864]], "relaxed_in": "LDA", "starting_structure": "a measured one from the Crystallography Open Database"}, "notes_on_the_results": {"notes": ["Electronic permittivity ε∞, with the ions held: 5.16 along a, 5.36 along b and 5.68 along c, with a mean of 5.40. Well below the gap and above the vibrations, the mean gives a refractive index of 2.324, and the birefringence is 0.112. Light that passes straight through the layers has indices of 2.316 and 2.384, which differ by 0.068.", "Born charges in e, as means over directions, with their range over an element's sites: Bi +4.23 to +4.56, Se +3.13, O −2.71 to −2.20.", "The static permittivity is too unsure to count as a result. A polar vibration, at 17i cm⁻¹, is too near zero to tell whether the crystal would distort, since for such a vibration a real frequency under 20 cm⁻¹ can't be told from an imaginary one. From the electrons and the real vibrations alone, the static permittivity would be 16.0 along a, 17.6 along b and 30.8 along c, with a mean of 21.4.", "Optical vibrations at Γ, without the longitudinal shift, run from 17i to 799 cm⁻¹, and number 93. The lowest one's kinetic energy is 66% Bi and 27% O, and the highest one's 89% O and 11% Se. With the field that a long polar wave brings, the highest frequency in any direction is 802 cm⁻¹.", "By site, the lowest vibration's kinetic energy is 49% Bi3, 17% O2 and 16% Bi2."], "on_the_method": {"caveats": ["The static permittivity is too unsure to count as a result. A polar vibration, at 17i cm⁻¹, is too near zero to tell whether the crystal would distort, since for such a vibration a real frequency under 20 cm⁻¹ can't be told from an imaginary one."]}}, "run_times": {"this_calculation": ["Our DFT code, LDA DFPT Γ-point phonons, permittivity and Born charges with their ground state (32 atoms, 45 k-points, further k-points of its own for the field's response): 4.5 min on 16 vCPUs (Intel Xeon).", "Our DFT code, LDA DFPT Γ-point phonons with their ground state (32 atoms, 120 k-points): 5.4 min on 16 vCPUs (AMD EPYC).", "Together these used 2.6 vCPU-hours."]}}